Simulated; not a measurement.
{"formula": "C5H16Cl2MgO9P2", "space_group": "P-1", "property": "band gap under pressure", "method": {"name": "r²SCAN+rVV10, from cells of slightly less and more volume with the shape and atoms relaxed, at 0 K", "program": "dft", "known_error": "In our tests of r²SCAN on nine mostly stiff crystals without moments, the gap's dE/d ln V was on average 1.0 eV from the measured one and its dE/dP 7 meV per GPa, though a soft crystal's error per GPa can be many times that."}, "notes": ["The remaining notes are on the crystal's structure and ground state.", "The gap in r²SCAN+rVV10 is typically 20 to 30% too narrow, by our tests."], "caution": "Some of these results are doubtful; see the notes after them.", "values": {"gap_slope_with_pressure_meV_per_GPa": null, "gap_slope_with_log_volume_eV": null, "least_direct_gap_slope_with_log_volume_eV": null, "hydrostatic_bulk_modulus_GPa": null}, "structure": {"cell": {"a": 7.269, "b": 8.285, "c": 11.646, "alpha": 95.21, "beta": 98.25, "gamma": 92.47}, "sites": [["Mg", "1a", 0, 0, 0], ["Mg", "1e", 0.5, 0.5, 0], ["H", "2i", 0.0104, 0.3074, 0.1547], ["H", "2i", 0.0615, 0.2503, 0.3615], ["H", "2i", 0.0812, 0.4606, 0.4077], ["H", "2i", 0.1549, 0.5931, 0.7699], ["H", "2i", 0.2527, 0.3712, 0.3318], ["H", "2i", 0.2379, 0.6767, 0.5035], ["H", "2i", 0.2923, 0.5547, 0.1697], ["H", "2i", 0.3168, 0.0171, 0.1463], ["H", "2i", 0.3271, 0.1741, 0.0881], ["H", "2i", 0.3311, 0.7814, 0.9293], ["H", "2i", 0.3627, 0.9658, 0.5396], ["H", "2i", 0.416, 0.6218, 0.6118], ["H", "2i", 0.4773, 0.8047, 0.0404], ["H", "2i", 0.4742, 0.6634, 0.1944], ["H", "2i", 0.473, 0.6931, 0.4811], ["H", "2i", 0.4641, 0.0888, 0.3486], ["C", "2i", 0.0072, 0.6008, 0.7757], ["C", "2i", 0.1044, 0.3693, 0.3385], ["C", "2i", 0.1136, 0.1814, 0.7405], ["C", "2i", 0.3969, 0.8786, 0.6032], ["C", "2i", 0.38, 0.7067, 0.5467], ["P", "2i", 0.0674, 0.3187, 0.8685], ["P", "2i", 0.2713, 0.0235, 0.7898], ["O", "2i", 0.0463, 0.7816, 0.0643], ["O", "2i", 0.0632, 0.5541, 0.1901], ["O", "2i", 0.1801, 0.9474, 0.8808], ["O", "2i", 0.2385, 0.1008, 0.1159], ["O", "2i", 0.2477, 0.3985, 0.9277], ["O", "2i", 0.2628, 0.8891, 0.684], ["O", "2i", 0.4251, 0.5546, 0.1638], ["O", "2i", 0.4479, 0.7397, 0.9639], ["O", "2i", 0.4639, 0.1029, 0.8224], ["Cl", "2i", 0.1043, 0.9126, 0.3306], ["Cl", "2i", 0.2156, 0.2935, 0.6385]], "relaxed_in": "r²SCAN+rVV10", "starting_structure": "a measured one from the Crystallography Open Database"}, "ground_state": {"method": "r²SCAN+rVV10", "program": "dft", "energy_above_hull_meV_per_atom": 137, "band_gap_eV": 5.08, "magnetic_order": "none"}, "notes_on_the_results": {"notes": ["Under pressure the structure rearranges, with atoms moving by up to 0.14 Å, so the numbers that follow may be far off, and don't count as results. With 2% less and more volume (steps of 0.02 in ln V), and the shape and atoms relaxed, the pressure changes by +0.29 and −0.25 GPa, which is a bulk modulus of 13.6 GPa. Each 1% of volume changes a by 0.27%, b by 0.00% and c by 0.65%, and the angles too. The r²SCAN+rVV10 gap changes by 0 meV when squeezed and by −2 meV when stretched, so dE/d ln V is −0.04 eV and dE/dP is 3.0 meV per GPa. The least direct gap changes by +10 meV when squeezed and by −9 meV when stretched, so its dE/d ln V is −0.47 eV and its dE/dP is 34.6 meV per GPa."]}, "run_times": {"this_property": ["r²SCAN+rVV10 relaxation in a fixed cell, 11 runs (70 atoms, 60 k-points): from 30 s (1 step) to 2.1 min (9 steps) on 16 vCPUs (AMD EPYC), summing to 18 min.", "r²SCAN+rVV10 single point with band energies, 3 runs (70 atoms, 18 k-points): from 24 s (bands at 35 k-points) to 29 s (bands at 46 k-points) on 16 vCPUs (AMD EPYC), summing to 78 s.", "Together these used 5.3 vCPU-hours."]}}